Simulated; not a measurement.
{"formula": "Li4Ti3V5O16", "space_group": "P1", "property": "a calculation that gave no result", "of": {"calculation": "a fit to the energies of spin orders", "settings": {"transition": "Curie"}}, "method": {"name": "a fit to the energies of spin orders, for the crystal as relaxed in r²SCAN+U (U = 1.4 eV on Ti and 1 eV on V)", "program": "The DFT code for the ground state"}, "notes": ["The remaining notes are on the crystal's structure and ground state.", "In our tests on oxides, the gap in r²SCAN with a U missed measured ones by 0.5 eV on average, and was about as often too wide as too narrow.", "r²SCAN+U can choose the wrong magnetic order, or give one to a crystal that really has none."], "caution": "The crystal's structure or ground state is in some doubt; see the notes after the results.", "structure": {"cell": {"a": 5.813, "b": 5.876, "c": 9.517, "alpha": 89.82, "beta": 89.94, "gamma": 60.33}, "sites": [["Li", "1a", 0, 0, 0], ["Li", "1a", 0.0069, 0.9813, 0.5046], ["Li", "1a", 0.3275, 0.3349, 0.6027], ["Li", "1a", 0.6675, 0.6578, 0.1033], ["Ti", "1a", 0.1672, 0.1631, 0.2818], ["Ti", "1a", 0.6633, 0.1606, 0.2825], ["Ti", "1a", 0.8221, 0.3435, 0.7754], ["V", "1a", 0.172, 0.6501, 0.2864], ["V", "1a", 0.3412, 0.8416, 0.789], ["V", "1a", 0.3352, 0.3291, 0.0096], ["V", "1a", 0.6615, 0.6682, 0.5103], ["V", "1a", 0.8213, 0.8339, 0.7897], ["O", "1a", 0.0414, 0.4644, 0.1584], ["O", "1a", 0.1635, 0.1673, 0.896], ["O", "1a", 0.1649, 0.6799, 0.8903], ["O", "1a", 0.3309, 0.8222, 0.3956], ["O", "1a", 0.3447, 0.3033, 0.3964], ["O", "1a", 0.4843, 0.0259, 0.1621], ["O", "1a", 0.4884, 0.4636, 0.159], ["O", "1a", 0.5056, 0.9656, 0.6633], ["O", "1a", 0.5158, 0.5208, 0.6583], ["O", "1a", 0.6659, 0.6508, 0.8993], ["O", "1a", 0.6677, 0.1641, 0.8962], ["O", "1a", 0.8401, 0.8228, 0.3964], ["O", "1a", 0.8413, 0.3107, 0.3949], ["O", "1a", 0.9552, 0.523, 0.6587], ["O", "1a", 0.9987, 0.9963, 0.1843], ["O", "1a", 0.9966, 0.0087, 0.6881]], "relaxed_in": "r²SCAN+U (U = 1.4 eV on Ti and 1 eV on V)", "starting_structure": "a calculated one from the Alexandria database"}, "ground_state": {"method": "r²SCAN+U", "program": "dft", "energy_above_hull_meV_per_atom": 19, "magnetic_order": "ferromagnetic", "kind_of_order_is_decided_in_this_method": false}, "notes_on_the_results": {"notes": ["The calculation in r²SCAN+U (U = 1.4 eV on Ti and 1 eV on V) gave no ordering temperature. The couplings were to be fitted to the energies of collinear orders. 14 runs were made, in cells of up to 56 atoms, of which 7 are left out, for moments that changed their sizes or directions. The k-meshes have 40 to 75 points. That leaves too few to fix the couplings, so there are no values. Spins that turn over or change size with their order don't follow a Heisenberg model.", "The remaining notes are on the crystal's structure and ground state.", "The magnetic order is undecided, since the lowest states are too close to rank with confidence.", "The gap depends on the order: in r²SCAN+U and on the same k-points, another state, with opposed spins and no net moment, has a gap that is 0.06 eV wider."]}, "run_times": {"this_calculation": ["r²SCAN+U single point, 14 runs (spin-polarised): from 52 s (28 atoms, 75 k-points) to 2.8 min (56 atoms, 40 k-points) on 16 vCPUs (Intel Xeon), summing to 21 min."]}}